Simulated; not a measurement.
{"formula": "Ag4MnSe4", "space_group": "I-42m", "property": "orbital make-up of the electronic states", "method": {"name": "r²SCAN, with Löwdin's projections of the states", "program": "our DFT code", "known_error": "In our tests on 61 crystals, our DFT code and VASP agreed within 0.05 eV on a centre and 1 point on a share nine times in ten, but another choice of orbitals often changes a share by 10 to 60% of itself, and typically moves a centre by 0.1 eV, or by 0.3 for an early metal's d and 0.7 for a metal's p."}, "notes": ["Our DFT code projects the states on free atoms' orbitals, made orthogonal by Löwdin's method, and our own script averages over energy, so counts and shares are approximate.", "A shell's centre is the mean energy of the middle 80% of its filled states, over all its element's atoms, and its marks are the means around their 10% and 90% points. Its count includes its share of the bonds, so a formally empty shell has one too.", "Energies are from the Fermi level, and states are counted down to −12 eV, or −17 for Se 4p. A shell may have gaps between its marks, so its centre is a mean and needn't be a level. Weight in a distant band can pull a mark far out, and the centre too.", "Densities of states are of both spins, and are converged to about 5%, except beside narrow peaks and in dips. Those at the Fermi level are averaged over about 0.1 eV, so beside a steep edge they take in its tail.", "The rest of the states lies in shells that aren't named, such as most elements' outer s, or in no orbital, as between the atoms. Most metals' empty p shells aren't projected on, so their neighbours' counts and shares take in part of that weight.", "These states are calculated without spin–orbit coupling, which would split Se 4p.", "The remaining notes are on the crystal's structure and ground state.", "r²SCAN can give a metal moments that are too large, or that the real one lacks, and can choose the wrong order."], "values": {"filled_shells": {"Ag 4d": {"electrons_per_atom": 9.8, "centre_eV": -3.97, "lower_mark_eV": -5.0, "upper_mark_eV": -2.5}, "Mn 3d": {"electrons_per_atom": 5.4, "centre_eV": -2.95, "lower_mark_eV": -4.7, "upper_mark_eV": -1.0}, "Se 4p": {"electrons_per_atom": 4.7, "centre_eV": -2.96, "lower_mark_eV": -5.3, "upper_mark_eV": -0.6}}, "states_at_the_fermi_level_per_eV_per_atom": 0.21, "mean_states_per_eV_per_atom_in_ranges_from_the_fermi_level": {"−1.5 to 0 eV": 0.62, "−0.3 to 0 eV": 0.41, "0 to 0.3 eV": 0.25, "0 to 1.5 eV": 0.15}, "shares_at_the_fermi_level_percent": {"Se 4p": 66, "Ag 4d": 16, "Mn 3d": 11, "the rest": 6}, "states_at_the_fermi_level_per_eV_per_atom_of_its_element": {"Ag 4d": 0.076, "Mn 3d": 0.22, "Se 4p": 0.31}}, "structure": {"cell": {"a": 6.076, "c": 10.967}, "sites": [["Ag", "4c", 0, 0.5, 0], ["Ag", "4e", 0, 0, 0.369], ["Mn", "2a", 0, 0, 0], ["Se", "8i", 0.2037, 0.2037, 0.1477]], "relaxed_in": "r²SCAN", "starting_structure": "a calculated one from the Alexandria database"}, "ground_state": {"method": "r²SCAN", "program": "our DFT code", "energy_above_hull_meV_per_atom": 82, "magnetic_order": "ferromagnetic"}, "notes_on_the_results": {"notes": ["Within 1.5 eV of the Fermi level the density of states, per eV and atom and averaged over about 0.1 eV, is highest (0.92) at −1.25 eV. It stays above half of that from −1.93 to −0.18 eV, which reaches beyond those 1.5 eV. Unaveraged, it is under 0.002, as in a gap or a very light band, from about +0.73 to +1.23 eV."]}, "run_times": {"this_property": ["Our DFT code, r²SCAN single point with density of states (9 atoms, 7×7×7 k-mesh, 13×13×13 k-mesh for the density of states, spin-polarised): 76 s on 16 vCPUs (AMD EPYC)."]}}